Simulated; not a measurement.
{"formula": "Li7Nb8O24", "space_group": "P1", "property": "orbital make-up of the electronic states", "method": {"name": "r²SCAN, with Löwdin's projections of the states", "program": "our DFT code", "known_error": "In our tests on 61 crystals, our DFT code and VASP agreed within 0.05 eV on a centre and 1 point on a share nine times in ten, but another choice of orbitals often changes a share by 10 to 60% of itself, and typically moves a centre by 0.1 eV, or by 0.3 for an early metal's d and 0.7 for a metal's p."}, "notes": ["Our DFT code projects the states on free atoms' orbitals, made orthogonal by Löwdin's method, and our own script averages over energy, so counts and shares are approximate.", "A shell's centre is the mean energy of the middle 80% of its filled states, over all its element's atoms, and its marks are the means around their 10% and 90% points. Its count includes its share of the bonds, so a formally empty shell has one too.", "What a shell has below the lowest energy that is counted, as in the 2s bands of N, O and F, is left out, so its count can be short.", "Energies are from the valence-band top, and states are counted down to −12 eV. A shell may have gaps between its marks, so its centre is a mean and needn't be a level. Weight in a distant band can pull a mark far out, and the centre too.", "The shares of the highest filled and the lowest empty state are means over any states that are degenerate with them. Those within 0.3 eV can differ, since a flatter band nearby can outweigh that state.", "The rest of the states lies in shells that aren't named, such as most elements' outer s, or in no orbital, as between the atoms. Most metals' empty p shells aren't projected on, so their neighbours' counts and shares take in part of that weight.", "The remaining notes are on the crystal's structure and ground state.", "Where the moments lie on non-metals, the gap in r²SCAN can be far narrower than a hybrid functional's.", "r²SCAN can choose the wrong magnetic order, or give one to a crystal that really has none."], "caution": "The crystal's structure or ground state is in some doubt; see the notes after the results.", "values": {"filled_shells": {"Nb 4d": {"electrons_per_atom": 2.5, "centre_eV": -3.31, "lower_mark_eV": -4.6, "upper_mark_eV": -1.3}, "O 2p": {"electrons_per_atom": 4.9, "centre_eV": -1.91, "lower_mark_eV": -4.1, "upper_mark_eV": -0.3}}, "shares_within_0.3_eV_of_the_valence_band_top_percent": {"O 2p": 97, "Nb 4d": 1, "the rest": 2}, "shares_within_0.3_eV_of_the_conduction_band_bottom_percent": {"O 2p": 93, "Nb 4d": 5, "the rest": 3}, "shares_of_the_highest_filled_state_percent": {"O 2p": 98, "Nb 4d": 1, "the rest": 1}, "shares_of_the_lowest_empty_state_percent": {"O 2p": 91, "Nb 4d": 6, "the rest": 3}, "other_spins_edge_below_the_valence_band_top_eV": 0.03, "other_spins_edge_above_the_conduction_band_bottom_eV": 2.63, "top_and_bottom_have_opposite_spins": false}, "structure": {"cell": {"a": 7.524, "b": 9.14, "c": 13.611, "alpha": 90.1, "beta": 75.2, "gamma": 70.89}, "sites": [["Li", "1a", 0, 0, 0], ["Li", "1a", -0.0001, 0.5015, 0.4993], ["Li", "1a", 0.1276, 0.1263, 0.6286], ["Li", "1a", 0.1251, 0.6292, 0.1229], ["Li", "1a", 0.2466, 0.2593, 0.2531], ["Li", "1a", 0.2623, 0.7518, 0.7479], ["Li", "1a", 0.3673, 0.8811, 0.377], ["Li", "1a", 0.3796, 0.3793, 0.8738], ["Li", "1a", 0.4938, 0.0098, -0.0038], ["Li", "1a", 0.4925, 0.5184, 0.502], ["Li", "1a", 0.6269, 0.6227, 0.124], ["Li", "1a", 0.6116, 0.1341, 0.6318], ["Li", "1a", 0.8818, 0.3743, 0.876], ["Li", "1a", 0.8867, 0.878, 0.3785], ["Nb", "1a", 0.0046, 0.8464, 0.5741], ["Nb", "1a", 0.0076, 0.3505, 0.0737], ["Nb", "1a", 0.1353, 0.9804, 0.1966], ["Nb", "1a", 0.1344, 0.4837, 0.6989], ["Nb", "1a", 0.259, 0.1044, 0.821], ["Nb", "1a", 0.2602, 0.6051, 0.3203], ["Nb", "1a", 0.3752, 0.7324, 0.9485], ["Nb", "1a", 0.3729, 0.2353, 0.4558], ["Nb", "1a", 0.5065, 0.3577, 0.0699], ["Nb", "1a", 0.5077, 0.8552, 0.5717], ["Nb", "1a", 0.6429, 0.483, 0.696], ["Nb", "1a", 0.6274, 1.0112, 0.2071], ["Nb", "1a", 0.7582, 0.11, 0.8199], ["Nb", "1a", 0.7558, 0.6201, 0.3174], ["Nb", "1a", 0.8678, 0.2491, 0.4304], ["Nb", "1a", 0.8848, 0.7272, 0.9382], ["O", "1a", 0.0105, 0.6486, 0.6039], ["O", "1a", 0.0363, 0.6748, 0.803], ["O", "1a", 0.0537, 0.205, 0.964], ["O", "1a", 0.0765, 0.2206, 0.1721], ["O", "1a", 0.0816, 0.7471, 0.9988], ["O", "1a", 0.1122, 0.2757, 0.4042], ["O", "1a", 0.1294, 0.7828, 0.2337], ["O", "1a", 0.1414, 0.8034, 0.4328], ["O", "1a", 0.1777, 0.3294, 0.5881], ["O", "1a", 0.1963, 0.3448, 0.7964], ["O", "1a", 0.21, 0.8648, 0.6231], ["O", "1a", 0.2409, 0.3986, 0.0294], ["O", "1a", 0.2554, 0.908, 0.8588], ["O", "1a", 0.2667, 0.9303, 0.0576], ["O", "1a", 0.3027, 0.4547, 0.2145], ["O", "1a", 0.3154, 0.4721, 0.4226], ["O", "1a", 0.341, 0.9889, 0.2471], ["O", "1a", 0.3703, 0.5186, 0.6524], ["O", "1a", 0.3719, 0.0359, 0.4841], ["O", "1a", 0.3926, 0.0515, 0.6811], ["O", "1a", 0.4313, 0.5867, 0.839], ["O", "1a", 0.4313, 0.5964, 0.0491], ["O", "1a", 0.4641, 0.1166, 0.8719], ["O", "1a", 0.4914, 0.6517, 0.278], ["O", "1a", 0.5069, 0.1804, 0.3102], ["O", "1a", 0.5089, 0.1541, 0.1071], ["O", "1a", 0.5478, 0.7137, 0.4604], ["O", "1a", 0.5578, 0.7164, 0.6678], ["O", "1a", 0.5904, 0.2369, 0.4998], ["O", "1a", 0.6092, 0.7824, 0.9245], ["O", "1a", 0.622, 0.29, 0.7359], ["O", "1a", 0.6432, 0.3025, 0.931], ["O", "1a", 0.6873, 0.8239, 0.0937], ["O", "1a", 0.694, 0.8507, 0.2954], ["O", "1a", 0.7117, 0.3768, 0.1145], ["O", "1a", 0.7428, 0.8983, 0.5288], ["O", "1a", 0.7448, 0.4207, 0.3631], ["O", "1a", 0.7743, 0.4232, 0.5575], ["O", "1a", 0.8056, 0.9805, 0.7012], ["O", "1a", 0.8178, 0.9716, 0.9174], ["O", "1a", 0.8447, 0.4831, 0.7504], ["O", "1a", 0.8727, 0.0206, 0.1511], ["O", "1a", 0.8875, 0.5331, 0.9783], ["O", "1a", 0.8936, 0.5542, 0.1806], ["O", "1a", 0.9303, 0.0772, 0.3394], ["O", "1a", 0.9586, 0.098, 0.5412], ["O", "1a", 0.961, 0.6185, 0.3721], ["O", "1a", 0.9943, 0.1523, 0.7807]], "relaxed_in": "r²SCAN", "starting_structure": "a calculated one from the Materials Project"}, "ground_state": {"method": "r²SCAN", "program": "our DFT code", "energy_above_hull_meV_per_atom": 41, "magnetic_order": "ferromagnetic", "kind_of_order_is_decided_in_this_method": false}, "notes_on_the_results": {"notes": ["The remaining notes are on the crystal's structure and ground state.", "The magnetic order is undecided, since the lowest states are too close to rank with confidence."]}, "run_times": {"this_property": ["Our DFT code, r²SCAN single point with density of states (78 atoms, 36 k-points, 280-point k-mesh for the density of states, spin-polarised): 43 min on 16 vCPUs (AMD EPYC)."]}}